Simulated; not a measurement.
{"formula": "CsMnBr3", "space_group": "R-3m", "property": "band gap", "method": {"name": "HSE06, without phonons or spin–orbit coupling", "program": "dft"}, "notes": ["Whether the gap is direct is judged in the zone of the magnetic cell, which is twice as large as the crystal's primitive cell and folds its bands.", "Excitations within a partly filled d shell can absorb light far below this gap.", "The remaining notes are on the crystal's structure and ground state.", "r²SCAN+U+rVV10 can choose the wrong magnetic order, or give one to a crystal that really has none."], "structure": {"cell": {"a": 7.599, "c": 28.698}, "sites": [["Cs", "3a", 0, 0, 0], ["Cs", "6c", 0, 0, 0.2217], ["Mn", "3b", 0, 0, 0.5], ["Mn", "6c", 0, 0, 0.3863], ["Br", "9e", 0.5, 0, 0], ["Br", "18h", 0.1628, 0.8372, 0.5565]], "relaxed_in": "r²SCAN+U+rVV10 (U = 1.7 eV on Mn)", "starting_structure": "a calculated one from the Open Quantum Materials Database"}, "values": {"band_gap_eV": 4.64, "gap_type": "direct", "least_direct_gap_eV": 4.64, "sizes_of_the_largest_moments_within_atomic_spheres_μB": {"Mn": 4.54}}, "measured": ["Measured on CsMnBr3 (CsNiCl3 type, P63/mmc): ordered moment 3.5 μB (for Mn, 4.5 K).", "Measured on CsMnBr3 (P63/mmc): ordered moment 3.3 μB (for Mn, extrapolated to 0 K, by neutron scattering)."], "ground_state": {"method": "r²SCAN+U+rVV10", "program": "dft", "energy_above_hull_meV_per_atom": 6, "band_gap_eV": 4.01, "magnetic_order": "antiferromagnetic"}, "notes_on_the_results": {"notes": ["The remaining notes are on the crystal's structure and ground state.", "The crystal lies 6 meV per atom above another structure of this formula, a measured one (COD 1532232) in space group P6_3/mmc."], "on_the_method": {"known_error": "We have no test on such salts of divalent manganese, and in our tests on ten ionic halides without moments, to which it gave 4 to 6 eV, HSE06 was 1.1 to 2.6 eV narrower than the measured band gap."}}, "run_times": {"this_property": ["HSE06 single point with band energies (30 atoms, 16 k-points, bands at 2 k-points, spin-polarised): 88 s on 32 vCPUs (Intel Xeon)."]}}